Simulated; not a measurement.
{"material": "Im-3m Mo(111) on Fm-3m Cu(111)", "family": "joints between two conductors", "design": {"substrate": "Cu", "film": "Mo", "fit": 1}, "method": "One abrupt interface between two stoichiometric slabs in vacuum, at 0 K, with the film strained to the substrate. Indices are on the axes of each space group's standard setting. Each crystal was relaxed beforehand in r²SCAN+rVV10 in VASP. The learned potential PET-MAD ranked its faces and endings, and with D3 chose the arrangement, and but for magnetic metals and some other magnets set the film's thinning and inner displacements and each slab's far face, which DFT holds as they are. r²SCAN+rVV10 in our DFT code (PAW, 480 eV, dipole correction) relaxed up to 6 Å on each side of the interface, and the same atoms of each slab alone, for up to three pairs of endings. The values are those of the pair with the highest work of separation less the cost of its two cuts, which is the potential's less what the bare slabs gain in DFT.", "check_against_measurements": {"summary": "The works were compared with published values for 30 pairs. The 6 pairs of solid elements, whose values rest on estimated surface energies, were 0.27 J/m² off (root mean square), but the 24 of a metal on a carbide, nitride or boride, mostly measured as liquid drops and then raised by 28% (the median by which the solid metals' calculated surface energies exceed their liquids' measured surface tensions), were 1.3 J/m² too high on average, and their differences hardly beat predicting none (1.15 against 1.26 J/m²). The work functions of 41 faces, nearly all of elements, were 0.31 eV off, and 0.11 eV too low on average. Works between other compounds, and the distance, are unchecked. About a fifth of the library was added after this comparison: most of its magnets, ordered alloys and semimetals, every crystal of over 24 atoms, and those with Pr, Nd or a noble gas.", "properties": {"work of separation": {"bar": "missed, with an error in a change of 1.18 J/m², against a bar of 0.45 and 1.44 for predicting no change", "least_change_taken_as_resolved": "1.45 J/m²"}, "contact potential": {"bar": "missed, with an error in a change of 0.41 eV, against a bar of 0.30 and 0.82 for predicting no change", "least_change_taken_as_resolved": "0.45 eV"}}}, "warnings": ["Nothing tests how far the two crystals would react in time, or whether this interface could be grown. Other faces, endings or oxygen contents can give very different values."], "substrate": {"formula": "Cu", "space_group": "Fm-3m", "lattice_lengths_A": [3.569, 3.569, 3.569], "face": "(111)", "cells_in_the_ending": 1, "outer_planes_before_relaxing": "Cu, Cu at 2.1 Å", "bare_work_function_eV": 4.95}, "film": {"formula": "Mo", "space_group": "Im-3m", "lattice_lengths_A": [3.149, 3.149, 3.149], "face": "(111)", "cells_in_the_ending": 1, "outer_planes_before_relaxing": "Mo, Mo at 0.9 Å, Mo at 1.8 Å, Mo at 2.7 Å", "note": "The lattice lengths are the unstrained crystal's, and the bare levels the strained film's.", "bare_work_function_eV": 4.0}, "fit": "1 cell of Mo(111) on 3 of Cu(111), with [1-10] along [1-21], in 16.6 Å² and 31 atoms; the film is strained by −1.8% and −1.8% in the plane and +1.6% along its normal", "values": {"work_of_separation_J_per_m2": 3.49, "shortest_distance_across_A": 2.38, "contact_potential_eV": -0.95}, "standard_errors": {}, "definitions": {"work_of_separation_J_per_m2": "The energy to part the interface into two relaxed slabs, with the film still strained.", "shortest_distance_across_A": "The shortest distance between an atom of the substrate and one of the film.", "contact_potential_eV": "The film's work function less the substrate's, on the bare faces that join."}, "search": ["the learned potential PET-MAD, with D3's dispersion, relaxed 32 placings, and has a work of separation of 3.75 J/m² for this one"], "other_endings": [], "bonding": "shortest distance across 2.38 Å (Mo–Cu, the film's atom first); contacts within 1.17 times their covalent radii and 0.7 Å of both atoms' shortest: Mo–Cu 54.4 per nm² at 2.38–3.22 Å", "structure": {"cell_A": [[0.0, 4.372, 0.0], [-3.786, -2.186, 0.0], [0.0, 0.0, 36.0]], "symbols": "Cu Cu Cu Cu Cu Cu Cu Cu Cu Cu Cu Cu Cu Cu Cu Cu Cu Cu Mo Mo Mo Mo Mo Mo Mo Mo Mo Mo Mo Mo Mo", "substrate_atoms": 18, "positions_from_the_learned_potential_A": [[-1.26, 0.72, 6.54], [-2.52, 1.45, 8.57], [-2.52, 0.0, 10.6], [-1.26, 0.73, 12.64], [-2.52, 1.52, 14.67], [-2.5, 0.01, 16.47], [-2.52, 2.91, 6.54], [-0.0, 1.45, 8.57], [-3.78, 2.19, 10.6], [-2.53, -1.45, 12.64], [-0.05, 1.44, 14.69], [-0.07, 0.08, 17.66], [-3.79, 0.72, 6.54], [-1.26, 3.64, 8.57], [-1.26, 2.19, 10.6], [-3.78, 0.73, 12.64], [-1.21, 3.62, 14.66], [-1.27, 2.22, 16.86], [-2.63, 0.11, 29.46], [-0.11, 0.11, 28.73], [-1.37, 2.3, 27.96], [-2.63, 0.11, 26.96], [-0.11, 0.11, 26.04], [-1.37, 2.3, 25.14], [-2.64, 0.11, 24.18], [-0.11, 0.11, 23.25], [-1.37, 2.3, 22.33], [-2.63, 0.11, 21.4], [-0.11, 0.11, 20.47], [-1.37, 2.3, 19.53], [-2.63, 0.11, 18.86]], "relaxed_positions_A": [[-1.26, 0.72, 6.54], [-2.52, 1.45, 8.57], [-2.52, 0.0, 10.6], [-1.27, 0.74, 12.65], [-2.55, 1.53, 14.69], [-2.52, 0.03, 16.49], [-2.52, 2.91, 6.54], [-0.0, 1.45, 8.57], [-3.78, 2.19, 10.6], [-2.53, -1.44, 12.65], [-0.07, 1.45, 14.71], [-0.04, 0.08, 17.61], [-3.79, 0.72, 6.54], [-1.26, 3.64, 8.57], [-1.26, 2.19, 10.6], [-3.79, 0.74, 12.65], [-1.24, 3.64, 14.68], [-1.28, 2.23, 16.9], [-2.62, 0.06, 29.46], [-0.1, 0.06, 28.73], [-1.37, 2.25, 27.96], [-2.63, 0.07, 26.96], [-0.1, 0.07, 26.04], [-1.37, 2.25, 25.14], [-2.63, 0.07, 24.18], [-0.1, 0.08, 23.26], [-1.36, 2.27, 22.33], [-2.62, 0.09, 21.41], [-0.08, 0.1, 20.49], [-1.35, 2.28, 19.56], [-2.61, 0.1, 18.87]], "largest_force_eV_per_A": 0.037}, "run_times": ["structure search with the learned potential PET-MAD and D3 (31 atoms): 81 s on 16 vCPUs (Intel Xeon).", "r²SCAN+rVV10 relaxation of a slab in our DFT code, 3 runs (13 to 31 atoms): 17 to 176 s each on 16 vCPUs (AMD EPYC, Intel Xeon).", "r²SCAN+rVV10 single point of a slab in our DFT code, 3 runs (13 to 31 atoms): 8 to 68 s each on 16 vCPUs (AMD EPYC, Intel Xeon)."]}